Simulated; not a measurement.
{"series": "on bare amorphous InGaZnO₄: MCl₄ dissociates at its bond to Cl", "what_changes": "the central atom M", "about": "These values are gathered from the members' own records, and the series may have further members that aren't given here. A pair of members is compared in the methods that have both. The methods disagree on it if two put it in opposite orders, each by more than any stated margin, and it's otherwise too close to tell if one is within that margin. Signs are counted likewise. A percentage is null where the mean size is within the margin. Agreement between methods doesn't show that they're right.", "quantities": [{"quantity": "the barrier from the lowest earlier minimum on the surface to the saddle, in eV"}, {"quantity": "the largest rise on the whole way from the reactants to the products, any desorption included, in eV"}, {"quantity": "the saddle's energy from the gas, in eV", "methods_and_checks": ["Plane-wave PAW DFT on slabs in VASP 6.6.1, with no zero-point terms. A learned potential proposed the structures, r²SCAN+rVV10 converged them, and any other method is a single point on those. This sort of step missed our check against measurements. Against 2 measured activation energies of water's and methanol's sticking on Si(001), with zero-point terms added, r²SCAN+rVV10 was off by 0.45 eV on average (123% of their mean size), and too low in each. On the same structures the error was 0.27 eV (74%) in HSE06-D3(BJ), 0.33 eV (92%) in rev-vdW-DF2, 0.15 eV (40%) in RPBE. An apparent activation energy of sticking is only a rough measure of the saddle's energy from the gas. No precursor was checked. These checks, and any counts of repeated searches, are from calculations in our DFT code, another code. On our DFT code's structures for 81 cases, VASP's barriers and energies differed from that code's by a mean 0.016 eV in r²SCAN+rVV10 (1.4% of their mean size), by 0.009 eV or less in HSE06-D3(BJ) and RPBE (under 1%), and by 0.031 eV in rev-vdW-DF2 (3%). In the 38 quickest of 64 cases that were repeated whole, r²SCAN+rVV10's values differed by a median 0.013 eV (1%). But three of those searches ended with another path or site, and had values up to fourfold, or 1.5 eV, apart. RPBE has no dispersion term, so can put a state that dispersion binds, as it does a large adsorbed molecule, far too high. The methods' agreement is therefore also counted without it."], "agreement": {"margin": 0.03, "all methods but RPBE": {"on_each_pair's_order": {"agree": 5, "disagree": 0, "too_close_to_tell": 1}}, "all methods": {"on_each_pair's_order": {"agree": 5, "disagree": 0, "too_close_to_tell": 1}}, "HSE06-D3(BJ) against r²SCAN+rVV10": {"on_each_pair's_order": {"agree": 5, "disagree": 0, "too_close_to_tell": 1}, "mean_difference": -0.04, "mean_absolute_difference_as_percent_of_the_mean_size": 1.7}, "rev-vdW-DF2 against r²SCAN+rVV10": {"on_each_pair's_order": {"agree": 5, "disagree": 0, "too_close_to_tell": 1}, "mean_difference": 0.453, "mean_absolute_difference_as_percent_of_the_mean_size": 17.5}, "RPBE against r²SCAN+rVV10": {"on_each_pair's_order": {"agree": 5, "disagree": 0, "too_close_to_tell": 1}, "mean_difference": 2.03, "mean_absolute_difference_as_percent_of_the_mean_size": 78.5}}}, {"quantity": "the adsorption energy, in eV", "methods_and_checks": ["Plane-wave PAW DFT on slabs in VASP 6.6.1, with no zero-point terms. A learned potential proposed the structures, r²SCAN+rVV10 converged them, and any other method is a single point on those. This sort of step missed our check against measurements. Against 2 measured activation energies of water's and methanol's sticking on Si(001), with zero-point terms added, r²SCAN+rVV10 was off by 0.45 eV on average (123% of their mean size), and too low in each. On the same structures the error was 0.27 eV (74%) in HSE06-D3(BJ), 0.33 eV (92%) in rev-vdW-DF2, 0.15 eV (40%) in RPBE. An apparent activation energy of sticking is only a rough measure of the saddle's energy from the gas. No precursor was checked. These checks, and any counts of repeated searches, are from calculations in our DFT code, another code. On our DFT code's structures for 81 cases, VASP's barriers and energies differed from that code's by a mean 0.016 eV in r²SCAN+rVV10 (1.4% of their mean size), by 0.009 eV or less in HSE06-D3(BJ) and RPBE (under 1%), and by 0.031 eV in rev-vdW-DF2 (3%). In the 38 quickest of 64 cases that were repeated whole, r²SCAN+rVV10's values differed by a median 0.013 eV (1%). But three of those searches ended with another path or site, and had values up to fourfold, or 1.5 eV, apart. RPBE has no dispersion term, so can put a state that dispersion binds, as it does a large adsorbed molecule, far too high. The methods' agreement is therefore also counted without it."], "agreement": {"margin": 0.03, "all methods but RPBE": {"on_each_pair's_order": {"agree": 5, "disagree": 0, "too_close_to_tell": 1}}, "all methods": {"on_each_pair's_order": {"agree": 5, "disagree": 0, "too_close_to_tell": 1}}, "HSE06-D3(BJ) against r²SCAN+rVV10": {"on_each_pair's_order": {"agree": 5, "disagree": 0, "too_close_to_tell": 1}, "mean_difference": -0.0675, "mean_absolute_difference_as_percent_of_the_mean_size": 2.2}, "rev-vdW-DF2 against r²SCAN+rVV10": {"on_each_pair's_order": {"agree": 6, "disagree": 0}, "mean_difference": 0.51, "mean_absolute_difference_as_percent_of_the_mean_size": 16.7}, "RPBE against r²SCAN+rVV10": {"on_each_pair's_order": {"agree": 6, "disagree": 0}, "mean_difference": 2.16, "mean_absolute_difference_as_percent_of_the_mean_size": 70.5}}}, {"quantity": "the reaction energy, in eV", "methods_and_checks": ["Plane-wave PAW DFT on slabs in VASP 6.6.1, with no zero-point terms. A learned potential proposed the structures, r²SCAN+rVV10 converged them, and any other method is a single point on those. This sort of step missed our check against measurements. Against 2 measured activation energies of water's and methanol's sticking on Si(001), with zero-point terms added, r²SCAN+rVV10 was off by 0.45 eV on average (123% of their mean size), and too low in each. On the same structures the error was 0.27 eV (74%) in HSE06-D3(BJ), 0.33 eV (92%) in rev-vdW-DF2, 0.15 eV (40%) in RPBE. An apparent activation energy of sticking is only a rough measure of the saddle's energy from the gas. No precursor was checked. These checks, and any counts of repeated searches, are from calculations in our DFT code, another code. On our DFT code's structures for 81 cases, VASP's barriers and energies differed from that code's by a mean 0.016 eV in r²SCAN+rVV10 (1.4% of their mean size), by 0.009 eV or less in HSE06-D3(BJ) and RPBE (under 1%), and by 0.031 eV in rev-vdW-DF2 (3%). In the 38 quickest of 64 cases that were repeated whole, r²SCAN+rVV10's values differed by a median 0.013 eV (1%). But three of those searches ended with another path or site, and had values up to fourfold, or 1.5 eV, apart. RPBE has no dispersion term, so can put a state that dispersion binds, as it does a large adsorbed molecule, far too high. The methods' agreement is therefore also counted without it."], "agreement": {"margin": 0.03, "all methods but RPBE": {"on_each_pair's_order": {"agree": 6, "disagree": 0}}, "all methods": {"on_each_pair's_order": {"agree": 5, "disagree": 1}}, "HSE06-D3(BJ) against r²SCAN+rVV10": {"on_each_pair's_order": {"agree": 6, "disagree": 0}, "mean_difference": -0.173, "mean_absolute_difference_as_percent_of_the_mean_size": 4.8}, "rev-vdW-DF2 against r²SCAN+rVV10": {"on_each_pair's_order": {"agree": 6, "disagree": 0}, "mean_difference": 0.508, "mean_absolute_difference_as_percent_of_the_mean_size": 14.1}, "RPBE against r²SCAN+rVV10": {"on_each_pair's_order": {"agree": 5, "disagree": 1}, "mean_difference": 1.79, "mean_absolute_difference_as_percent_of_the_mean_size": 49.8}}}]}